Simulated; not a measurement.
{"material": "ZrO2 with Ge on 12.5% of the cation sites, with the dopants in quasi-random arrangement 2, stress-free", "wanted": "its permittivity, stiffness and piezoelectric constants", "series": ["ZrO2 with 4 Ge on cation sites, in a cell of 32 formula units, stress-free: the dopants' arrangement changes", "ZrO2 with 4 X on cation sites, in a cell of 32 formula units, with the dopants in quasi-random arrangement 2, stress-free: the element X changes", "ZrO2 with n Ge on cation sites, in a cell of 32 formula units, with the dopants in quasi-random arrangement 2, stress-free: the number n changes"], "method": "Plane-wave PAW DFT in our DFT code, at 0 K, in a neutral periodic cell of 32 formula units, Zr28Ge4O64, with a smooth cutoff centred at 570 eV (510 in HSE06). Structures were searched with the learned potential PET-MAD, and relaxed on the forces of r²SCAN+rVV10. The cations are in one fixed quasi-random arrangement. The search for the tetragonal phase leans against forms in which Hf and Zr lose their eighth bond, so such a form can lie lower. The cell's edges are relaxed and its angles held, but for the monoclinic one. Values in r²SCAN, PBEsol, LDA and HSE06 are each relaxed again in that functional, on its own lattice. Gaps are between the last filled and the first empty level on four k-points that include Γ, after a search for lower electronic states. Optical permittivities and Born charges are by perturbation theory, on k-points that our DFT code refines. The ions' harmonic response, the stiffness and the Berry phases are by finite differences on the k-point (¼, ¼, ¼), and in HSE06 on those four points.", "definitions": "Permittivities are relative and at fixed strain, stiffnesses are at fixed field, and piezoelectric constants are the proper ones. All are those of one domain, with no part from moving walls, hopping defects or a change of phase. Axes 1, 2 and 3 are x, y and z, which lie along or near each cell's a, b and c. In the polar phase a is the long axis, and c points along the polarisation as counted from the fluorite structure. The tetragonal phase has a cell like the fluorite's, and its fourfold axis is that of its largest shift, which is usually a. d33f is along c, with the plane across it clamped. A mean is a third of the trace. The effective polar frequency is that at which one vibration with all the Born charges' strength would give the ions' part of the permittivity. The shifts are means along axis 3, for a field or a strain along it, and linearity is tested only there. Coordinations are Hoppe's effective ones.", "known_errors": ["Mean errors of r²SCAN+rVV10 against measurements at room temperature, with marks that were set beforehand: monoclinic and polar fluorites' static permittivity, 17% on 4 values (mark 25%); bulk yttria-stabilised zirconia's static permittivity, 21% on 4 values (mark 20%) and 44% on 1 change with doping, which misses; doped tetragonal and cubic films' static permittivity, 41% on 6 values (mark 25%), which misses; yttria-stabilised zirconia's optical permittivity, 9% on 1 value (mark 10%).", "For HfO2 and its alloys alone, the sizes were off by these amounts: static permittivity −31 to +145% (8 values).", "For ZrO2 and its alloys alone, the sizes were off by these amounts: static permittivity −11 to +27% (6 values); optical permittivity +9% (1 value).", "Laboratories differ by up to about half on these permittivities. Stiffnesses, piezoelectric constants, strained films and uncompensated vacancies weren't checked against measurements.", "Against denser k-meshes, in one or two doped cells, the semilocal permittivities, stiffnesses and e33 moved by 0.2% at most, and the shears' e by under 2%, but the one k-point splits tetragonal HfO2's two equal principal values by up to 6%.", "In 16 polar cells VASP, along our DFT code's patterns of shifts, differed on average by 2.9% in the ions' part of ε33, 3.7% in e33 and 0.6% in C33.", "In 3 doped hafnias, the standard deviation between two or three quasi-random arrangements was 0 to 2% in the monoclinic phase's mean static permittivity, 1 to 5% in the polar one's, 18 to 39% in the tetragonal one's and 7 to 43% in e33.", "In 5 doped zirconias, the standard deviation between two or three quasi-random arrangements was 0 to 1% in the monoclinic phase's mean static permittivity, 1 to 10% in the polar one's, 2 to 7% in the tetragonal one's and 3 to 32% in e33."], "doubts": ["Some of these results are doubtful; see the notes after them."], "phases": {"polar orthorhombic (Pca2₁)": {"not_found": "It relaxed to a structure nearer to the tetragonal phase. It ended 0.23 Å rms from the pure tetragonal phase, with 0 atoms over 0.7 Å from its sites, and 10% of the way to the polar phase."}, "tetragonal (P4₂/nmc)": {"mean_static_permittivity": {"r²SCAN+rVV10": 37.1, "r²SCAN": 41.6, "PBEsol": 39.1, "LDA": 33.5, "HSE06": 41.6}, "static_permittivity's_principal_values": {"r²SCAN+rVV10": [19.0, 43.6, 48.8], "r²SCAN": [18.7, 47.4, 58.8], "PBEsol": [20.4, 45.7, 51.2], "LDA": [20.4, 36.6, 43.4], "HSE06": [18.7, 44.8, 61.1]}, "mean_optical_permittivity": {"r²SCAN+rVV10": 4.99, "r²SCAN": 4.96, "PBEsol": 5.46, "LDA": 5.44, "HSE06": 4.62}, "Hill_bulk_and_shear_moduli_GPa": {"r²SCAN+rVV10": [198, 69]}, "gap_eV": {"r²SCAN+rVV10": 4.2, "r²SCAN": 4.26, "PBEsol": 3.56, "LDA": 3.56, "HSE06": 5.46}, "lattice_constants_A": {"r²SCAN+rVV10": [5.21, 5.057, 5.043], "r²SCAN": [5.237, 5.067, 5.053], "PBEsol": [5.189, 5.048, 5.035], "LDA": [5.125, 5.012, 5.001], "HSE06": [5.223, 5.053, 5.039]}, "share_of_Hf_and_Zr_with_eight_bonds_of_those_that_vacancies_allow": {"r²SCAN+rVV10": 0.86, "r²SCAN": 0.86, "PBEsol": 0.86, "LDA": 0.89, "HSE06": 0.86}, "what_explains_them_in_r²SCAN+rVV10": {"volume_per_cation_site_A3": 33.21, "density_g_per_cm3": 6.044, "by_element": {"Ge": {"coordination": 4.7, "bond_A": 1.845, "bader_charge_e": 2.51, "mean_born_charge_e": 4.13, "shift_against_O_pm_per_MV_per_cm": 1.03}, "Zr": {"coordination": 6.5, "bond_A": 2.142, "bader_charge_e": 2.7, "mean_born_charge_e": 5.39, "shift_against_O_pm_per_MV_per_cm": 1.67}, "O": {"coordination": 2.9, "bond_A": 2.075, "bader_charge_e": -1.34, "mean_born_charge_e": -2.62}}, "largest_shear_stress_that_the_held_shape_leaves_GPa": 0.5, "anions'_mean_tetragonal_shift_along_a_b_c_A": [0.31, 0.05, 0.09], "effective_polar_frequency_per_cm": 238, "ions'_part_of_the_permittivity_33": {"linear": 39.0, "between fields of ±1 MV/cm": 39.4}}}, "monoclinic (P2₁/c)": {"mean_static_permittivity": {"r²SCAN+rVV10": 20.1, "r²SCAN": 20.4, "PBEsol": 20.5, "LDA": 19.4, "HSE06": 19.5}, "static_permittivity's_principal_values": {"r²SCAN+rVV10": [16.8, 20.2, 23.4], "r²SCAN": [17.0, 20.5, 23.6], "PBEsol": [17.3, 20.6, 23.6], "LDA": [16.4, 19.5, 22.2], "HSE06": [16.5, 19.7, 22.3]}, "mean_optical_permittivity": {"r²SCAN+rVV10": 4.8, "r²SCAN": 4.78, "PBEsol": 5.23, "LDA": 5.21, "HSE06": 4.46}, "Hill_bulk_and_shear_moduli_GPa": {"r²SCAN+rVV10": [197, 85]}, "gap_eV": {"r²SCAN+rVV10": 4.24, "r²SCAN": 4.22, "PBEsol": 3.55, "LDA": 3.57, "HSE06": 5.39}, "lattice_constants_A": {"r²SCAN+rVV10": [5.363, 5.106, 5.095], "r²SCAN": [5.379, 5.119, 5.109], "PBEsol": [5.345, 5.1, 5.106], "LDA": [5.298, 5.063, 5.068], "HSE06": [5.361, 5.109, 5.098]}, "what_explains_them_in_r²SCAN+rVV10": {"angles_deg": [90.0, 90.0, 98.1], "volume_per_cation_site_A3": 34.53, "density_g_per_cm3": 5.813, "by_element": {"Ge": {"coordination": 5.4, "bond_A": 1.902, "bader_charge_e": 2.52, "mean_born_charge_e": 4.39, "shift_against_O_pm_per_MV_per_cm": 0.6}, "Zr": {"coordination": 6.4, "bond_A": 2.124, "bader_charge_e": 2.68, "mean_born_charge_e": 5.28, "shift_against_O_pm_per_MV_per_cm": 0.62}, "O": {"coordination": 3.1, "bond_A": 2.088, "bader_charge_e": -1.33, "mean_born_charge_e": -2.58}}, "largest_shear_stress_that_the_held_shape_leaves_GPa": 1.5, "effective_polar_frequency_per_cm": 339, "ions'_part_of_the_permittivity_33": {"linear": 15.7, "between fields of ±1 MV/cm": 15.7}}}}, "changes": {"from": "ZrO2 with Ge on 12.5% of the cation sites, stress-free", "the tetragonal phase's mean static permittivity": {"methods_agree_on_the_sign": "no", "note": "In at least one method the other case's tetragonal cell is far from its pure phase."}, "the monoclinic phase's mean static permittivity": {"r²SCAN+rVV10": -0.5, "r²SCAN": -0.2, "PBEsol": -0.1, "LDA": -0.5, "HSE06": -0.5, "methods_agree_on_the_sign": "too close to tell", "note": "In at least one method the other case's monoclinic cell is far from its pure phase."}}, "r²SCAN+rVV10_structure_of_the_tetragonal_phase": {"cell_A": [[10.419, 0.0, 0.0], [0.0, 10.114, 0.0], [0.0, 0.0, 10.086]], "fractional_positions": {"Ge": "0.0221 0.9982 0.0078; 0.9742 0.2343 0.2476; 0.2439 0.9994 0.7458; 0.2570 0.4991 0.2557", "Zr": "0.0098 0.0074 0.4892; 0.9907 0.2500 0.7561; 0.0111 0.4769 0.0213; 0.0082 0.4982 0.4986; 0.9934 0.7480 0.2506; 0.0021 0.7552 0.7564; 0.2575 0.0029 0.2540; 0.2456 0.2358 0.0057; 0.2618 0.2614 0.5020; 0.2368 0.4927 0.7601; 0.2544 0.7449 0.9967; 0.2403 0.7534 0.5005; 0.4963 0.9956 0.0001; 0.4987 0.0024 0.5049; 0.5065 0.2499 0.2553; 0.5017 0.2582 0.7471; 0.4979 0.5018 0.9952; 0.5024 0.5068 0.5036; 0.4957 0.7476 0.2511; 0.4986 0.7511 0.7488; 0.7465 0.9916 0.2515; 0.7507 0.0023 0.7548; 0.7360 0.2534 0.9947; 0.7543 0.2488 0.5024; 0.7525 0.4989 0.2460; 0.7573 0.5095 0.7486; 0.7476 0.7515 0.0018; 0.7559 0.7520 0.5045", "O": "0.1664 0.0742 0.0964; 0.0985 0.1490 0.3585; 0.1613 0.1077 0.6305; 0.0766 0.1226 0.8867; 0.0878 0.3190 0.1323; 0.1775 0.4123 0.3847; 0.1059 0.3616 0.6223; 0.1428 0.3663 0.8835; 0.1564 0.5939 0.1470; 0.0911 0.6515 0.3987; 0.1503 0.6224 0.6396; 0.1001 0.6240 0.8957; 0.0839 0.8437 0.0903; 0.1420 0.8858 0.3572; 0.0903 0.8599 0.5991; 0.1654 0.8744 0.8437; 0.4020 0.1379 0.1153; 0.3540 0.1252 0.3715; 0.4104 0.1524 0.6067; 0.3323 0.1020 0.8582; 0.3382 0.3868 0.1475; 0.4185 0.3596 0.3972; 0.3563 0.3932 0.6368; 0.3939 0.3542 0.8943; 0.4050 0.6407 0.1030; 0.3450 0.6158 0.3531; 0.4008 0.6539 0.5996; 0.3532 0.6127 0.8615; 0.3466 0.8746 0.1339; 0.3939 0.8665 0.3890; 0.3429 0.8998 0.6402; 0.4078 0.8502 0.8966; 0.6556 0.1228 0.1255; 0.6041 0.1185 0.3761; 0.6536 0.1270 0.6273; 0.5871 0.1297 0.8787; 0.5952 0.3737 0.1203; 0.6641 0.3664 0.3670; 0.6074 0.3780 0.6203; 0.6448 0.3825 0.8696; 0.6501 0.6207 0.1214; 0.5996 0.6173 0.3684; 0.6484 0.6280 0.6236; 0.6015 0.6278 0.8726; 0.5952 0.8771 0.1300; 0.6453 0.8690 0.3797; 0.5990 0.8802 0.6306; 0.6522 0.8831 0.8821; 0.9202 0.0936 0.1243; 0.8530 0.1344 0.3568; 0.9057 0.1260 0.6127; 0.8318 0.1561 0.8525; 0.8496 0.3494 0.1321; 0.9250 0.3692 0.3643; 0.8550 0.3768 0.6226; 0.8981 0.3964 0.8753; 0.9021 0.6050 0.1248; 0.8490 0.6221 0.3741; 0.9034 0.6234 0.6237; 0.8471 0.6545 0.8609; 0.8369 0.8450 0.1519; 0.8954 0.8778 0.3876; 0.8482 0.8669 0.6465; 0.9138 0.9049 0.8970"}}, "notes_on_the_results": {"doubts": ["In r²SCAN+rVV10 the monoclinic cell lies 25% of the way from the pure phase to the polar phase, so its permittivity can be far from an undistorted one's."]}, "run_times": ["one phase's search with PET-MAD, and its r²SCAN+rVV10 relaxations in our DFT code, 3 runs (96 atoms): 201 to 515 s each on 4 vCPUs (AMD EPYC).", "one phase's search with PET-MAD, and its r²SCAN+rVV10 relaxations in our DFT code, 3 runs (96 atoms): 369 to 699 s each on 8 vCPUs (AMD EPYC).", "r²SCAN+rVV10 relaxations and responses to fields and strains, for 2 phases, in our DFT code (96 atoms): 1,930 s on 16 vCPUs (AMD EPYC).", "the phases relaxed again in r²SCAN, in our DFT code, with steps from PET-MAD (96 atoms): 213 s on 8 vCPUs (AMD EPYC).", "r²SCAN relaxations and responses to fields and strains, for 2 phases, in our DFT code (96 atoms): 673 s on 16 vCPUs (AMD EPYC).", "the phases relaxed again in PBEsol, in our DFT code, with steps from PET-MAD (96 atoms): 124 s on 8 vCPUs (AMD EPYC).", "PBEsol relaxations and responses to fields and strains, for 2 phases, in our DFT code (96 atoms): 576 s on 16 vCPUs (AMD EPYC).", "the phases relaxed again in LDA, in our DFT code, with steps from PET-MAD (96 atoms): 93 s on 8 vCPUs (AMD EPYC).", "LDA relaxations and responses to fields and strains, for 2 phases, in our DFT code (96 atoms): 497 s on 16 vCPUs (AMD EPYC).", "HSE06 relaxations and responses to fields and strains, for 2 phases, in our DFT code (96 atoms): 152 s on one H200."]}